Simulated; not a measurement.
{"formula": "USb2O6", "space_group": "C2/m", "property": "Seebeck coefficient against doping and temperature", "of": {"carriers": "electrons"}, "method": {"name": "Boltzmann equation at a constant relaxation time, on HSE06's bands with spin–orbit coupling, as our own script fitted them to its levels and r²SCAN's", "program": "The DFT code and BoltzTraP2 26.3.1", "known_error": "In our only tests with gaps over 1 eV in r²SCAN, on three oxides and TiCoSb, whose gaps reach 2.2 eV, it fell short of all 14 measured coefficients, typically by a third."}, "notes": ["BoltzTraP2 interpolated the bands from 201 k-points that symmetry leaves distinct, and misses further points near the edges by about 1 meV.", "Each mass is that of one parabolic band with as many electrons and the same conductivity or Seebeck coefficient.", "While one sign of carrier conducts, the coefficient depends on how the relaxation time changes with energy, and not on its length. The second set of values has scattering in proportion to the density of states, which in doped crystals missed measurements by more, nearly always falling short, and sometimes had the wrong sign.", "Doping only moves the Fermi level in the static crystal's bands, which is crude at 10²¹ per cm³. Phonon drag and polarons are left out, and whether the crystal can be so doped or so heated isn't calculated.", "The remaining notes are on the crystal's structure and ground state.", "Where empty 5f levels set the gap, that in r²SCAN+rVV10 can be far narrower than a hybrid functional's, and we haven't tested it against measurement.", "With spin–orbit coupling a gap in r²SCAN+rVV10 is usually too narrow, so it needn't be nearer the real one than the gap without."], "caution": "Some of these results are doubtful; see the notes after them.", "values": {"net_doping_per_cm3": [1e+18, 1e+19, 1e+20, 1e+21], "seebeck_coefficient_microvolt_per_K": {"300 K": [-833, -635, -436, -233], "600 K": [-849, -650, -452, -250], "900 K": [-864, -665, -466, -266]}, "seebeck_coefficient_with_scattering_by_density_of_states_microvolt_per_K": {"300 K": [-832, -634, -435, -234], "600 K": [-854, -656, -457, -256], "900 K": [-872, -674, -475, -275]}, "seebeck_coefficient_by_axis_microvolt_per_K": {"best conducting": {"300 K": [-836, -638, -439, -236], "600 K": [-849, -650, -452, -250], "900 K": [-863, -664, -466, -265]}, "second": {"300 K": [-810, -612, -413, -211], "600 K": [-848, -650, -452, -252], "900 K": [-872, -673, -475, -275]}, "third": {"300 K": [-814, -616, -417, -216], "600 K": [-848, -650, -451, -251], "900 K": [-865, -667, -468, -268]}}, "conductivity_over_relaxation_time_1e18_per_ohm_m_s": {"300 K": [0.0013, 0.013, 0.13, 1.3], "600 K": [0.00076, 0.0076, 0.076, 0.72], "900 K": [0.00053, 0.0053, 0.053, 0.5]}, "conductivity_over_relaxation_time_by_axis_1e18_per_ohm_m_s": {"best conducting": {"300 K": [0.0035, 0.035, 0.35, 3.3], "600 K": [0.002, 0.02, 0.2, 1.9], "900 K": [0.0014, 0.014, 0.14, 1.4]}, "second": {"300 K": [0.00039, 0.0039, 0.039, 0.35], "600 K": [0.00021, 0.0021, 0.02, 0.19], "900 K": [0.00015, 0.0015, 0.014, 0.14]}, "third": {"300 K": [5.4e-05, 0.00054, 0.0053, 0.049], "600 K": [2.9e-05, 0.00029, 0.0029, 0.027], "900 K": [2e-05, 0.0002, 0.002, 0.019]}}, "fermi_level_above_the_conduction_band_bottom_eV": {"300 K": [-0.22, -0.16, -0.1, -0.04], "600 K": [-0.46, -0.34, -0.23, -0.1], "900 K": [-0.72, -0.54, -0.36, -0.18]}, "conductivity_mass_in_electron_masses": {"300 K": [21, 21, 22, 23], "600 K": [37, 37, 37, 39], "900 K": [53, 53, 54, 56]}, "seebeck_mass_in_electron_masses": {"300 K": [14, 14, 14, 13], "600 K": [7.8, 7.8, 7.8, 7.3], "900 K": [5.9, 5.8, 5.8, 5.5]}, "highest_power_factor_over_relaxation_time_1e10_W_per_m_K2_s": {"300 K": 6.8, "600 K": 4.5, "900 K": 3.6}, "doping_at_that_power_factor_per_cm3": {"300 K": 1e+21, "600 K": 1e+21, "900 K": 1e+21}, "seebeck_coefficient_at_that_power_factor_microvolt_per_K": {"300 K": -233, "600 K": -250, "900 K": -266}, "gap_of_these_bands_eV": 2.43}, "structure": {"cell": {"a": 13.542, "b": 3.975, "c": 5.054, "beta": 103.96}, "sites": [["U", "2a", 0, 0, 0], ["Sb", "4i", 0.3085, 0, 0.2646], ["O", "4i", 0.0837, 0, 0.3402], ["O", "4i", 0.1962, 0, 0.9039], ["O", "4i", 0.4321, 0, 0.1277]], "relaxed_in": "r²SCAN+rVV10", "starting_structure": "a measured one from the Crystallography Open Database"}, "ground_state": {"method": "r²SCAN+rVV10", "program": "dft", "energy_above_hull_meV_per_atom": 7, "magnetic_order": "none"}, "notes_on_the_results": {"notes": ["The electrons are so heavy that they may hop rather than move in bands, which the calculation assumes.", "The bands are r²SCAN's, corrected by a fit to HSE06's own levels at 56 k-points. Near the edges the fit misses a point that is left out of it by about 2 meV, on average.", "The bands have a gap of 2.43 eV, against a gap of 1.24 eV in r²SCAN with spin–orbit coupling. HSE06 places f bands only roughly, so these results would be unreliable if the narrow f bands of U lay near a band edge, which this calculation doesn't tell.", "Within 0.3 eV of their bottom, the conduction bands have minima at the zone-boundary point k = (0.5, 0.5, 0) (one valley), at Γ (one valley, 0.01 eV higher) and at a point near k = (0.11, 0.18, −0.42) (2 valleys, 0.15 eV higher). Here k is in the reciprocal axes of the conventional cell. Valleys with a barrier of under 15 meV between them count as one.", "The electrons are so heavy that their band is probably the f band of U, so these values are unreliable.", "The values without an axis are for grains of all orientations side by side. In so low a symmetry the axes are the conductivity's principal ones, which are found anew at each doping and temperature. It can conduct under 5% as well along the third as it does at best, so the coefficient there is of little use.", "The highest power factor is sought among the dopings of 10¹⁷ to 10²¹ per cm³ that give the coefficient the carriers' own sign, and leave the Fermi level within 0.5 eV of the gap. At 300, 600 and 900 K it is still rising at one of those limits."]}, "run_times": {"this_property": ["r²SCAN single point, 2 runs (9 atoms): 5 s (72 k-points) and 30 s (336 k-points) on 4 vCPUs.", "r²SCAN single point with band energies, 2 runs (9 atoms, 72 k-points): 9 s (bands at 20 k-points) and 16 s (bands at 137 k-points) on 4 vCPUs (AMD EPYC).", "r²SCAN+SOC single point with band energies, 5 runs (9 atoms, 72 k-points): from 11 s (bands at 13 k-points) to 16 s (bands at 95 k-points) on 16 vCPUs (AMD EPYC), summing to 64 s.", "Gaussian-process model of a hybrid's correction to the bands, 3 runs: 1 to 2 s each on 4 vCPUs (AMD EPYC), summing to 4 s.", "HSE06+SOC single point with band energies, 2 runs (9 atoms, 36 k-points, light settings): 6.8 min (bands at 19 k-points) and 9.1 min (bands at 24 k-points) on 16 vCPUs (AMD EPYC).", "BoltzTraP2, band interpolation and Boltzmann transport (9 atoms, 6 bands, 201 irreducible k-points): 7 s on 4 vCPUs (AMD EPYC).", "BoltzTraP2, band interpolation and search for valleys (9 atoms, 6 bands, 201 irreducible k-points): 4 s on 4 vCPUs (AMD EPYC).", "Together these used 4.6 vCPU-hours."]}}